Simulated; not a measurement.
{"formula": "SrAu2SnS4", "space_group": "I222", "property": "one free layer's structure and bands, and the energy to peel it off the crystal", "method": {"name": "r²SCAN+rVV10, with HSE06 for the gap that is marked so", "program": "dft", "known_error": "In our tests its exfoliation energies lay within the wide scatter of measurements for three crystals and 35% under the one measurement for a fourth, the gaps of 11 monolayers were on average a fifth narrower than tunnelling spectra give on a substrate (which itself narrows them), and the ionisation energies of three dichalcogenides were within 0.15 eV of the usual values on a substrate, so that with the narrow gaps their affinities came out 0.4 to 0.6 eV too large, while wide-gap BN's ionisation energy was 1.5 eV too small. Those tests were all without HSE06."}, "notes": ["Energies are for each Å² that the layer has in the crystal.", "The layer's other figures leave out spin–orbit coupling.", "The layer was relaxed with about 14 Å of vacuum between its images, keeping its symmetry, and wasn't tested for distortions or unstable vibrations. Its cell is converged to about 0.3% by its stress, with any steps made between relaxations in fixed cells.", "The space group and the ground state are the bulk crystal's, as are the sizes of the errors in the later notes, though their warnings about the method hold for the layer too."], "caution": "Some of these results are doubtful; see the notes after them.", "structure": {"free_layer": {"layer_group_in_its_standard_setting": "p222", "cell": {"a": 6.068, "b": 7.34, "gamma": 90.0}, "columns": ["element", "x", "y", "height_Å"], "atoms": [["Sr", 0.0, 0.0, 0.0], ["Au", 0.5, 0.2812, 0.0], ["Au", 0.5, 0.7188, 0.0], ["Sn", 0.0, 0.5, 0.0], ["S", 0.2084, 0.2998, -1.471], ["S", 0.7916, 0.7002, -1.471], ["S", 0.2084, 0.7002, 1.471], ["S", 0.7916, 0.2998, 1.471]], "relaxed_in": "r²SCAN+rVV10"}, "bulk_crystal": {"cell": {"a": 6.514, "b": 7.61, "c": 8.038}, "sites": [["Sr", "2a", 0, 0, 0], ["Au", "4h", 0.5, 0.3048, 0], ["Sn", "2d", 0, 0.5, 0], ["S", "8k", 0.212, 0.3086, 0.83]], "relaxed_in": "r²SCAN+rVV10", "starting_structure": "a calculated one, made by putting other elements into a structure from the Materials Project or the Crystallography Open Database and relaxing it with the learned potential PET-OMat"}}, "values": {"exfoliation_energy_meV_per_Å2": 29.3, "exfoliation_energy_meV_per_atom": 181, "layer_band_gap_eV": 2.79, "layer_gap_is_direct": false, "layer_least_direct_gap_eV": 3.0, "layer_valence_top_at": "S", "layer_conduction_bottom_at": "Γ", "layer_band_gap_hse06_eV": 3.49, "layer_band_gap_with_spin_orbit_eV": 2.61, "layer_ionisation_energy_eV": 6.52, "layer_electron_affinity_eV": 3.74, "layer_magnetic_order": "none", "layer_thickness_between_outermost_nuclei_Å": 2.94, "layer_strain_when_freed_percent": {"least": -6.8, "greatest": -3.5}, "layer_spacing_in_the_crystal_Å": 4.02, "shortest_contact_between_layers_Å": 3.11}, "ground_state": {"method": "r²SCAN+rVV10", "program": "dft", "energy_above_hull_meV_per_atom": 57, "magnetic_order": "none"}, "notes_on_the_results": {"notes": ["Where the edges lie is less sure than the gap, since other valleys may come close.", "In HSE06, by the DFT code, at the same positions and without spin–orbit coupling, the layer's gap is 3.49 eV, indirect by 0.11 eV. The crystal's gap in HSE06 is 1.55 eV.", "In the DFT code's r²SCAN+rVV10, the layer's gap is 2.61 eV with spin–orbit coupling and 2.79 eV without.", "The shortest contact between the crystal's layers is Au–S, which may be partly a chemical bond, unlike those in the van der Waals crystals of our tests.", "The longer bonds between the layers would make the crystal count as three-dimensional if all were about 0.1 Å shorter, so calling it layered says little about how firmly the layers hold.", "The remaining notes are on the crystal's structure and ground state.", "At its size, the gap in r²SCAN+rVV10 is typically 20 to 40% too narrow, by our tests, and can be under half the real one."]}, "run_times": {"this_property": ["r²SCAN+rVV10 single point, 11 runs (8 atoms): from 12 s (12 k-points, cell with vacuum) to 21 s (84 k-points) on 4 vCPUs (AMD EPYC), summing to 3.1 min.", "r²SCAN+rVV10 relaxation in a fixed cell, 7 runs (8 atoms, 12 k-points, cell with vacuum): from 20 s to 23 s (both of those: 5 steps) on 4 vCPUs (AMD EPYC), summing to 2.5 min.", "r²SCAN+rVV10 single point with band energies, 4 runs (8 atoms, 12 k-points, cell with vacuum): from 12 s to 19 s (both of those: bands at 24 k-points) on 16 vCPUs (AMD EPYC), summing to 64 s.", "HSE06 single point with band energies (8 atoms, 18 k-points, bands at 6 k-points): 36 s on 32 vCPUs (AMD EPYC).", "HSE06 single point (8 atoms, 96 k-points): 13 s on 16 vCPUs (AMD EPYC).", "r²SCAN+rVV10+SOC single point with band energies, 2 runs (8 atoms, 8 k-points, cell with vacuum): 25 s (with a search for the band edges over many further k-points) and 28 s (bands at 12 k-points) on 16 vCPUs (AMD EPYC).", "Together these used 76 vCPU-minutes."]}}